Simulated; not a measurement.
{"formula": "NaF", "space_group": "Fm-3m", "property": "the optical frequencies, with the atoms that move in each", "method": {"name": "lattice dynamics at Γ, starting from the crystal as relaxed in AM05", "program": "VASP 6.6.1", "run_in": "AM05", "as_run": ["VASP calculated the vibrations at Γ from displacements in AM05, for the relaxed crystal."], "in_general": "The harmonic frequencies at the zone centre of the primitive cell are calculated in the ground state's own method and magnetic order, for a metal or an insulator. They leave out the longitudinal shift, anharmonicity and the rest of the zone, so they can't show that a crystal is stable. Against 15 or more crystals' measurements, r²SCAN's and HSE06's highest frequency was typically 2 or 3% off, more if soft. Our DFT code gives the force constants, or VASP the forces on displaced atoms, from which our own scripts take them. The scripts impose the crystal's symmetry and the acoustic sum rule, and find the modes."}, "notes": ["VASP calculated the vibrations at Γ from displacements in AM05, for the relaxed crystal."], "structure": {"cell": {"a": 4.683}, "sites": [["Na", "4a", 0, 0, 0], ["F", "4b", 0.5, 0.5, 0.5]], "relaxed_in": "AM05", "starting_structure": "a measured one from the Crystallography Open Database"}, "values": {"lowest_optical_vibration_at_Γ_in_cm⁻¹": 225, "highest_vibration_at_Γ_without_the_longitudinal_shift_in_cm⁻¹": 225}, "notes_on_the_results": {"notes": ["Optical vibrations at Γ in cm⁻¹: 225 (×3). Its kinetic energy is 55% F and 45% Na. In a polar crystal these are the transverse frequencies.", "Each element's frequency in cm⁻¹, if one of its atoms moved in every primitive cell, all in step, with the other atoms held, as a root mean square over sites and directions: Na 151 and F 166. That leaves out the forces between an atom and its own copies, the nearest 3.3 Å away, so an atom that moved alone could be far faster. The root mean square of all the frequencies at Γ, with the three acoustic ones as zero, is 159 cm⁻¹."]}, "run_times": {"this_calculation": ["VASP, AM05 forces in one displaced cell for Γ phonons, 2 runs (2 atoms, 7×7×7 k-mesh): 11 to 14 s each on 16 vCPUs."]}}